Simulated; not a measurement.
{"formula": "Ag2FeInO4", "space_group": "P-3m1", "property": "infrared spectrum", "method": {"name": "r²SCAN+U (U = 2.5 eV on Fe), from the harmonic vibrations at Γ and the Born charges, with those charges from Berry phases, and with the electronic permittivity in HSE06", "program": "dft", "known_error": "In our tests of r²SCAN on 200 measured infrared and Raman lines of 41 crystals, half of the frequencies were within 1.6% and nine in ten within 7%, soft ones worst, but no intensity was compared with a measurement; none of those tests was on a magnet."}, "notes": ["In our tests HSE06's electronic permittivity was 5% below the measured one in MnO, and 7 to 25% below PBEsol+U's in four oxides.", "By symmetry, the optical modes are 3A1g + 3Eg, seen in Raman spectra alone; and 4A2u + 4Eu, seen in infrared spectra alone.", "Only a few kinds of bond are examined in naming a mode's motion, so it may also stretch others.", "The magnetic order has less symmetry than the atoms, and the modes are averaged over its domains, so any splitting that it causes is left out.", "The lines are at their harmonic, transverse frequencies. Stability away from Γ wasn't calculated. Intensities are areas, averaged over directions and for a mole of the formula as it's written. A relative one has the largest as 100, and is null where symmetry forbids the line. Brackets give the direction of the field that is absorbed. Only the main shares of the kinetic energy are given.", "The remaining notes are on the crystal's structure and ground state.", "In our tests on oxides, the gap in r²SCAN with a U missed measured ones by 0.5 eV on average, and was about as often too wide as too narrow.", "r²SCAN+U can choose the wrong magnetic order, or give one to a crystal that really has none."], "caution": "The crystal's structure or ground state is in some doubt; see the notes after the results.", "values": {"infrared_active_lines": 8, "strongest_line_cm-1": 276, "its_intensity_km_per_mol": 2009, "total_intensity_km_per_mol": 4983, "highest_polar_longitudinal_frequency_cm-1": 666, "lines": [{"frequency_cm-1": 28, "symmetry": "Eu (⊥ c)", "relative_intensity": 0, "raman_active": false, "kinetic_energy": "In 40%, Fe 31%, O 27%"}, {"frequency_cm-1": 60, "symmetry": "Eg", "relative_intensity": null, "raman_active": true, "kinetic_energy": "Ag 100%"}, {"frequency_cm-1": 82, "symmetry": "Eu (⊥ c)", "relative_intensity": 0, "raman_active": false, "kinetic_energy": "Ag 49%, Fe 27%"}, {"frequency_cm-1": 176, "symmetry": "A1g", "relative_intensity": null, "raman_active": true, "kinetic_energy": "Ag 94%"}, {"frequency_cm-1": 183, "symmetry": "A2u (∥ c)", "relative_intensity": 0, "raman_active": false, "kinetic_energy": "In 53%, Fe 30%"}, {"frequency_cm-1": 268, "symmetry": "A2u (∥ c)", "relative_intensity": 0, "raman_active": false, "kinetic_energy": "Fe 46%, Ag 39%"}, {"frequency_cm-1": 276, "symmetry": "Eu (⊥ c)", "relative_intensity": 100, "raman_active": false, "kinetic_energy": "O 69%, Fe 30%", "motion": "stretches Fe–O"}, {"frequency_cm-1": 339, "symmetry": "Eg", "relative_intensity": null, "raman_active": true, "kinetic_energy": "O 100%", "motion": "stretches Fe–O"}, {"frequency_cm-1": 360, "symmetry": "Eg", "relative_intensity": null, "raman_active": true, "kinetic_energy": "O 100%"}, {"frequency_cm-1": 381, "symmetry": "Eu (⊥ c)", "relative_intensity": 68, "raman_active": false, "kinetic_energy": "O 80%, In 20%"}, {"frequency_cm-1": 522, "symmetry": "A2u (∥ c)", "relative_intensity": 71, "raman_active": false, "kinetic_energy": "O 85%", "motion": "stretches Ag–O"}, {"frequency_cm-1": 608, "symmetry": "A2u (∥ c)", "relative_intensity": 9, "raman_active": false, "kinetic_energy": "O 89%", "motion": "stretches Ag–O"}, {"frequency_cm-1": 619, "symmetry": "A1g", "relative_intensity": null, "raman_active": true, "kinetic_energy": "O 100%", "motion": "stretches Ag–O"}, {"frequency_cm-1": 657, "symmetry": "A1g", "relative_intensity": null, "raman_active": true, "kinetic_energy": "O 94%", "motion": "stretches Ag–O"}]}, "structure": {"cell": {"a": 3.168, "c": 12.535}, "sites": [["Ag", "2d", "1/3", "2/3", 0.2431], ["Fe", "1a", 0, 0, 0], ["In", "1b", 0, 0, 0.5], ["O", "2d", "1/3", "2/3", 0.0772], ["O", "2d", "1/3", "2/3", 0.4097]], "relaxed_in": "r²SCAN+U (U = 2.5 eV on Fe)", "starting_structure": "a calculated one from the Open Quantum Materials Database"}, "ground_state": {"method": "r²SCAN+U", "program": "dft", "energy_above_hull_meV_per_atom": 28, "magnetic_order": "antiferromagnetic"}, "notes_on_the_results": {"notes": ["The Born charges, as means over directions and each element's atoms, are 1.03 for Ag, 3.74 for Fe, 3.30 for In and −2.27 for O. A line's dipole needn't follow from the mean Born charges, since their principal values run from 0.57 to 1.94 for Ag and from 2.34 to 4.43 for Fe.", "The remaining notes are on the crystal's structure and ground state.", "In its magnetic order, a distortion shifts atoms by up to 0.01 Å, which is averaged out in the structure that is given."]}, "run_times": {"this_property": ["r²SCAN+U finite-difference Γ-point phonons with their ground state (32 atoms, 60 k-points, spin-polarised): 73 min on 16 vCPUs (Intel Xeon).", "r²SCAN+U single point with Berry-phase polarisation, 25 runs (32 atoms, 252 k-points, spin-polarised): 99 s to 8.6 min each on 16 vCPUs, summing to 2.3 h.", "HSE06 single point (32 atoms, 25 k-points, spin-polarised): 3.7 min on 16 vCPUs (Intel Xeon).", "HSE06 DFPT permittivity and Born charges with their ground state (32 atoms, 25 k-points, further k-points of its own for the field's response, spin-polarised): 42 min on 32 vCPUs (Intel Xeon).", "Together these used 80 vCPU-hours."]}}